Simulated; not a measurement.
{"formula": "Sr2(VO)3(SeO3)5", "space_group": "Pnma", "property": "the band gap in LAK, TASK, mTASK or HLE17, semilocal stand-ins for a hybrid", "method": {"name": "a meta-GGA made for gaps, starting from the crystal as relaxed in r²SCAN+U (U = 1 eV on V)", "program": "VASP 6.6.1", "settings": {"functional": "mTASK"}, "run_in": "mTASK", "in_general": "Each meta-GGA is self-consistent on the ground state's structure and magnetic order, without spin–orbit coupling. Against measured gaps, our mean signed errors for s–p semiconductors and for insulators over 4.5 eV were: TASK +0.1 and −0.5 eV, mTASK +0.4 and +0.5, LAK −0.2 and −2.4, HLE17 −0.3 and −1.7, and r²SCAN −0.6 and −2.5. All were low for oxides with empty d shells, and TASK averaged −0.7 in oxides and fluorides. VASP gives the levels, and our own scripts find the band edges. Any check in GPAW calls Libxc through a wrapper of our own for LAK and HLE17, and makes some of its PAW files afresh."}, "values": {"band_gap_in_mTASK_in_eV": 2.31, "excess_of_the_least_direct_gap_over_the_band_gap_in_mTASK_in_eV": 0.01}, "structure": {"cell": {"a": 16.825, "b": 10.676, "c": 9.076}, "sites": [["Sr", "4c", 0.1906, 0.25, 0.1056], ["Sr", "4c", 0.2811, 0.25, 0.6421], ["V", "4c", 0.4781, 0.25, 0.5213], ["V", "8d", 0.1591, 0.5072, 0.4666], ["Se", "4c", 0.0615, 0.25, 0.5993], ["Se", "8d", 0.0476, 0.0193, 0.1816], ["Se", "8d", 0.1844, 0.5205, 0.8189], ["O", "4c", 0.0418, 0.25, 0.7785], ["O", "4c", 0.432, 0.25, 0.366], ["O", "8d", 0.0598, 0.1151, 0.0296], ["O", "8d", 0.086, 0.6028, 0.4551], ["O", "8d", 0.0913, 0.6151, 0.1174], ["O", "8d", 0.1231, 0.0855, 0.2795], ["O", "8d", 0.1311, 0.13, 0.5996], ["O", "8d", 0.2164, 0.5667, 0.646], ["O", "8d", 0.2395, 0.62, 0.9191], ["O", "8d", 0.248, 0.1052, 0.8581]], "relaxed_in": "r²SCAN+U (U = 1 eV on V)", "starting_structure": "a measured one from the Crystallography Open Database"}, "notes_on_the_results": {"notes": ["Band gap in mTASK, by VASP, on the structure and in the magnetic order that r²SCAN+U gave: 2.31 eV, indirect, from the zone-boundary point k = (0, 0.5, 0.5) to the zone-boundary point k = (0, 0.5, 0). The least direct gap is 2.32 eV, at the zone-boundary point k = (0, 0.5, 0). It has no U, but was started by a run in r²SCAN with one, in the ground state's filling of the d orbitals, and kept that filling. Here k is in the reciprocal axes of the conventional cell.", "Band gap in r²SCAN+U itself, by our DFT code in the ground state: 2.42 eV, direct, at Γ.", "Moments within atomic spheres in mTASK: V 0.83 μB (r²SCAN+U has 0.72), O 0.00 to 0.24 μB (r²SCAN+U has 0.00 to 0.12)."]}, "run_times": {"this_calculation": ["VASP, mTASK ground state and band-edge search, including its r²SCAN+U start, unfinished (112 atoms, 8 k-points, spin-polarised): 14 h on 60 vCPUs (AMD EPYC).", "VASP, mTASK ground state and band-edge search, including its r²SCAN+U start (112 atoms, 8 k-points, spin-polarised): 7.2 h on 60 vCPUs (AMD EPYC).", "Together these used 1258 vCPU-hours."]}}